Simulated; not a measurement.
{"step": "Al(CH3CH(CH2)CH3)2(EtCp)* → Al(CH3CH(CH2)CH3)2* + (EtCp)*", "abbreviations": {"CH3CH(CH2)CH3": "isobutyl, C4H9", "EtCp": "ethylcyclopentadienyl, C7H9"}, "face": "CoAl(110)", "about": "Part of a network of reactions for the thermal atomic layer deposition of CoAl on itself. The slab was cut from the crystal at rev-vdW-DF2's lattice (a = 2.839 Å), and is 6.2 Å thick, with its lowest 50% of atoms held and Al and Co outermost. It's the face that NiAl and RhAl have lowest in rev-vdW-DF2, and its surface energy is 5% above that of CoAl's own lowest, (210), at the middle of the film's range of chemical potentials. In rev-vdW-DF2's tests of this slab with Cl, CO and an adatom, a finer k-mesh than the energies' moved an energy of adsorption by up to 0.02 eV (0.8%), a wider cell (where the site was the same) by 0.006 eV (0.3%), and more held layers by 0.04 eV (1.9%), where the percentages are of those energies' mean size. The clean slab has no moment in rev-vdW-DF2, but r²SCAN+rVV10 has a magnetic state that is 41 meV an atom lower, which isn't used.", "method": "Plane-wave PAW DFT in our DFT code. rev-vdW-DF2 made the structures and vibrations, from starts that learned potentials proposed, and r²SCAN+rVV10, optB88-vdW and RPBE are single points on those structures. optB88-vdW is close kin to rev-vdW-DF2, so their agreement shows little, and RPBE has no dispersion, so it binds large fragments too weakly. A star marks what is adsorbed. Each fragment is alone in its cell on a clean face, where a film that grows is crowded and rough. Energies are electronic, with no zero-point energy unless they say so. The slab is Al56Co56, with its lowest 56 atoms held, in a cell of 1.60 nm² by 25 Å, with a dipole correction. Its k-mesh is 2×2 shifted for structures and 2×2 shifted for energies, which are extrapolated from a Gaussian smearing of 0.2 eV. Each energy had a search for lower electronic states. rev-vdW-DF2's also tested for a magnet, and the other methods have spin only where it found one. Wavenumbers are with the slab held still, so by the reduced mass the stretch of a bond to one of its atoms is too low, by up to about half where that atom is much the lighter. Reactants and products are each at their lowest found, and apart, from runs that aren't among those timed here. Free molecules and solids were relaxed in rev-vdW-DF2 too, in cells and meshes of their own, and each method has one cutoff for them and the slab. Atoms count as bonded within 1.22 times the sum of their covalent radii plus 0.1 Å, and hollows of different stacking aren't told apart.", "search": "The learned potential PET-MAD began 32 scans, and refined the lowest, which it also tried at 24 other places. Another learned potential climbed from 32 copies of the lowest tops. A second search began from a low pose of Al(CH3CH(CH2)CH3)2(EtCp)* that DFT had relaxed. DFT tried 5 of the lowest paths, and a lower one may exist. Moves between sites and conformers are taken to be faster than the step. One calculator jumped between all these structures, which is the likely cause of any warning on its trajectory's energy.", "known_errors": ["Against 15 barriers of small molecules on Ru, Rh, Ir and NiAl, derived from measurements (three are those of functionals that match molecular beams, one of them RPBE), the mean absolute error was 0.41 eV (46% of the mean size) in rev-vdW-DF2, 0.50 (55%) in r²SCAN+rVV10, 0.35 (39%) in optB88-vdW and 0.16 (18%) in RPBE. On average rev-vdW-DF2 put the 7 from the gas 0.56 eV (77%) too low, the 5 splittings on the surface 0.29 eV (31%) too low and the 3 recombinations 0.28 eV (22%) too high. In rev-vdW-DF2, 29 differences between them of over 0.2 eV (0.87 on average) were 58% off, and 86% had the right sign. So rev-vdW-DF2 missed our pass mark (0.2 eV and 25%, with differences under 50% off and 85% right in sign). RPBE met it. Trends between faces are barely tested. No measured case had a halogen, a precursor or a large ligand, or was on Mo or a silicide.", "In all 26 whole reactions that were checked against tabulated enthalpies (of metal halides, carbonyls and RuO₄), all four methods put the way from the gaseous precursor to the film too far uphill, by a mean 1.6 to 1.9 eV a molecule (47% to 57% of the mean size). Their spread doesn't show this error, and how it's shared among the steps is unknown.", "A random 162 steps were searched again on PET-MAD alone, about three times as hard and from another seed. In rev-vdW-DF2 its top was over 0.1 eV lower (about 14% of a typical barrier) in 24, and that much higher in 11. Only 10 of the lower ones were converged saddles that lead to the products, and those were at most 0.5 eV lower.", "As a test of the program alone, VASP made r²SCAN+rVV10 single points on the same structures for 1099 steps of smaller fragments without spin. Its barriers differed from our DFT code's by a mean 0.004 eV (0.6% of their mean size), and by at most 0.03."], "outcome": "The top is a saddle that was converged on DFT's forces, with a negative curvature along its mode. DFT relaxations from its two sides gave the structures before and after it. Those could stop at 0.05 eV/Å, so either may be a shelf and no true minimum.", "top_above_the_reactants_eV": {"r²SCAN+rVV10": 0.81, "optB88-vdW": 0.64, "RPBE": 0.29}, "top_above_the_free_molecule_eV": {"r²SCAN+rVV10": -3.02, "optB88-vdW": -2.42, "RPBE": 0.04, "signs": "differ, but only by RPBE's"}, "reaction_energy_eV": {"rev-vdW-DF2": 0.02, "r²SCAN+rVV10": 0.22, "optB88-vdW": -0.16, "RPBE": -0.42, "range": "0.64 eV, 312% of their mean size (0.38 eV without RPBE)", "signs": "differ"}, "rates": {"about": "By transition-state theory, at kT/h over the highest in free energy of the top and the two sides, with no tunnelling, diffusion or count of equivalent paths. Where two fragments meet, a constant is per site, and is to be multiplied by both coverages. The adsorbate's atoms vibrate harmonically on a rigid slab, with imaginary modes and those under 50 cm⁻¹ raised to that, which understates the entropy of what is loosely bound.", "°C": [200, 300, 400], "forward": {"rev-vdW-DF2_zero_point_change_to_the_top_eV": -0.01, "rev-vdW-DF2_prefactor_over_the_top_at_300_°C_per_s": "3.4e+13", "log10_rate_constant_per_s": {"rev-vdW-DF2": [6.3, 7.6, 8.5], "r²SCAN+rVV10": [4.9, 6.4, 7.5], "optB88-vdW": [6.7, 7.9, 8.8], "RPBE": [10.4, 11.0, 11.4], "range": [5.5, 4.6, 3.9], "range_without_RPBE": [1.8, 1.5, 1.3]}}, "backward": {"rev-vdW-DF2_zero_point_change_to_the_top_eV": 0.03, "rev-vdW-DF2_prefactor_over_the_top_at_300_°C_per_s": "7.9e+11", "log10_rate_constant_per_s": {"rev-vdW-DF2": [4.6, 5.9, 6.8], "r²SCAN+rVV10": [5.2, 6.4, 7.2], "optB88-vdW": [3.0, 4.6, 5.7], "RPBE": [4.0, 5.4, 6.4], "range": [2.2, 1.8, 1.5], "range_without_RPBE": [2.2, 1.8, 1.5]}}, "from_the_gas": {"about": "Of an ideal gas that is trapped at every collision, and then either leaves or takes this step, on 15 sites a nm².", "collisions_per_site_and_s_at_10_Pa": [5300.0, 4800.0, 4400.0], "log10_chance_per_collision": {"rev-vdW-DF2": [0.0, 0.0, 0.0], "r²SCAN+rVV10": [0.0, 0.0, 0.0], "optB88-vdW": [0.0, 0.0, 0.0], "RPBE": [-7.9, -7.9, -7.8], "range": [7.9, 7.9, 7.8], "range_without_RPBE": [0.0, 0.0, 0.0]}}}, "in_rev-vdW-DF2": {"apart": {"Al(CH3CH(CH2)CH3)2(EtCp)*": "Al to 2 Al and 2 Co; C to 1 Co (×3); H to 1 Co; C to 1 Al; C to 1 Al and 1 Co (×2)", "Al(CH3CH(CH2)CH3)2*": "Al to 1 Co", "(EtCp)*": "C to 1 Co (×2); C to 1 Al and 1 Co"}, "along_the_path": {"before": {"parting_Al1–C36_Å": 2.2, "bonded": "Al to 2 Al and 2 Co; C to 1 Co (×3); H to 1 Co; C to 1 Al; C to 1 Al and 1 Co (×2)"}, "top": {"eV_against_the_top_on_the_structures_mesh": 0.0, "parting_Al1–C36_Å": 3.26, "bonded": "Al to 2 Al and 2 Co; C to 1 Co (×3); H to 1 Co; C to 1 Al; C to 1 Al and 1 Co (×2)"}, "after": {"eV_against_the_top_on_the_structures_mesh": -0.24, "parting_Al1–C36_Å": 3.79, "bonded": "Al to 2 Al and 2 Co; C to 1 Co (×3); H to 1 Co; C to 1 Al and 1 Co (×2); C to 1 Al"}}, "at_the_top": {"bonds_to_the_slab_Å": {"Al1–Co(s)": [2.23, 2.58], "Al1–Al(s)": [2.7, 2.88], "C15–Co(s)": [2.11], "H19–Co(s)": [1.73], "C35–Co(s)": [2.06], "C36–Al(s)": [2.32], "C38–Co(s)": [2.01], "C40–Co(s)": [2.28], "C40–Al(s)": [2.32], "C42–Co(s)": [2.13], "C42–Al(s)": [2.42]}, "own_bonds_Å": {"Al1–C2": 1.98, "C2–C5": 1.55, "C5–C7": 1.53, "C5–C11": 1.53, "C15–C18": 1.55, "C18–H19": 1.16, "C18–C20": 1.53, "C18–C24": 1.53, "C28–C32": 1.52, "C32–C35": 1.52, "C35–C36": 1.49, "C36–C38": 1.44, "C38–C40": 1.43, "C35–C42": 1.45, "C40–C42": 1.5}, "bader_charge_e": -0.44, "bader_charges_e": {"Al1": 1.65, "C5": 0.08, "C7": 0.03, "C11": 0.01, "C15": -0.28, "C18": 0.06, "C20": 0.02, "C24": 0.01, "C28": 0.01, "C32": 0.05, "C35": -0.12, "C36": -0.35, "C38": -0.12, "C40": -0.32, "C42": -0.27}, "work_function_eV": {"clean": 5.01, "with_it": 3.99}, "d_band_centre_of_the_bonded_atoms_when_clean_eV": -0.72, "moment_of_the_cell_μB": 1.26, "largest_move_of_a_slab_atom_Å": 0.32, "wavenumbers_cm-1": "48i 31 48 52 71 75 83 87 95 108 112 123 132 146 170 174 211 218 228 237 245 251 254 257 274 277 313 343 362 368 374 393 411 423 521 528 565 582 634 641 662 698 741 749 763 791 796 814 839 863 869 898 918 923 933 936 937 956 993 1009 1015 1035 1038 1040 1042 1048 1087 1104 1138 1143 1152 1153 1163 1182 1230 1240 1257 1276 1304 1305 1309 1328 1340 1345 1347 1355 1358 1359 1365 1384 1403 1408 1416 1424 1425 1426 1433 1435 1437 1445 1447 1452 2328 2798 2858 2865 2872 2895 2903 2908 2911 2911 2921 2927 2955 2963 2966 2973 2978 2982 2987 2988 2993 3000 3010 3019 3048 3061 3108", "structure_Å": "Al1 0.00 0.00 1.77; C2 -0.08 -0.41 3.70; H3 -1.15 -0.33 3.98; H4 0.45 0.33 4.33; C5 0.42 -1.83 4.02; H6 -0.03 -2.54 3.29; C7 -0.01 -2.27 5.42; H8 0.32 -3.30 5.64; H9 0.41 -1.60 6.18; H10 -1.11 -2.25 5.52; C11 1.94 -1.93 3.87; H12 2.30 -2.94 4.11; H13 2.28 -1.71 2.85; H14 2.45 -1.22 4.56; C15 2.10 1.63 2.09; H16 2.34 0.65 2.54; H17 1.24 2.02 2.67; C18 3.28 2.57 2.47; H19 3.89 3.00 1.58; C20 2.81 3.81 3.22; H21 3.65 4.49 3.43; H22 2.07 4.38 2.64; H23 2.36 3.51 4.18; C24 4.35 1.82 3.28; H25 4.71 0.93 2.74; H26 5.22 2.47 3.48; H27 3.92 1.49 4.24; C28 -4.79 1.59 3.09; H29 -5.22 2.54 3.46; H30 -5.07 0.79 3.78; H31 -5.28 1.36 2.11; C32 -3.27 1.67 2.94; H33 -2.83 1.88 3.93; H34 -2.88 0.67 2.66; C35 -2.74 2.72 1.98; C36 -1.27 3.00 1.99; H37 -0.58 2.31 2.49; C38 -1.03 4.41 2.13; H39 -0.17 4.87 2.62; C40 -2.29 5.06 1.91; H41 -2.49 6.08 2.23; C42 -3.36 4.02 1.84; H43 -4.33 4.24 2.29; Al(s) -0.91 2.01 -0.08; Al(s) 1.43 -1.25 -0.14; Co(s) -0.94 -0.40 -0.21; Co(s) 1.49 1.28 0.10; Co(s) 3.69 2.88 -0.13; Co(s) -3.30 2.93 0.01; Co(s) -0.98 4.51 0.12; Al(s) -3.34 5.42 -0.13"}}, "notes": ["Whatever has over nine atoms other than H is in a wider cell than the rest. Each energy is taken against its own cell's clean slab.", "No barrier was sought between the gas and its adsorbed state."], "doubts": ["Some of these results are doubtful; see the notes after them."], "notes_on_the_results": {"doubts": ["Al(CH3CH(CH2)CH3)2(EtCp)* has a ring that lies on the slab, and holds its Al by only one carbon, so it's well on the way to splitting.", "The top has a moment, but r²SCAN+rVV10 would make the whole slab a magnet. So that method ran without spin, and its energy includes rev-vdW-DF2's change with spin, of -0.03 eV."]}, "run_times": ["a search for a fragment's poses with the learned potential PET-MAD (155 atoms): 1,753 s on 16 vCPUs (AMD EPYC).", "a search for a step's saddles with the learned potential PET-MAD, 2 runs (155 atoms): 2,876 to 3,162 s each on 16 vCPUs (AMD EPYC 9755, Intel Xeon).", "rev-vdW-DF2 search for a saddle and its ends in our DFT code, with the learned potential PET-MAD choosing the steps, 3 runs (155 atoms): 796 to 9,160 s each on 16 vCPUs (AMD EPYC, AMD EPYC 9755).", "rev-vdW-DF2 relaxation of a slab in our DFT code (112 atoms): 90 s on 16 vCPUs (AMD EPYC).", "rev-vdW-DF2 single point on a slab in our DFT code, with a search for lower electronic states, 4 runs (112 to 155 atoms): 39 to 1,959 s each on 16 vCPUs (AMD EPYC, AMD EPYC 9755).", "r²SCAN+rVV10 single point on a slab in our DFT code, with a search for lower electronic states, 2 runs (112 to 155 atoms): 229 to 403 s each on 16 vCPUs (AMD EPYC, AMD EPYC 9755).", "optB88-vdW single point on a slab in our DFT code, with a search for lower electronic states, 2 runs (112 to 155 atoms): 59 to 4,516 s each on 16 vCPUs (AMD EPYC, AMD EPYC 9755).", "RPBE single point on a slab in our DFT code, with a search for lower electronic states, 2 runs (112 to 155 atoms): 37 to 4,076 s each on 16 vCPUs (AMD EPYC, AMD EPYC 9755).", "searches for saddles and their ends with a learned potential, and not DFT (155 atoms): 38 s on one shared H100.", "rev-vdW-DF2 force constants of an adsorbate by finite differences in our DFT code, 8 runs (155 atoms): 1,219 to 2,437 s each on 16 vCPUs (AMD EPYC 9755, Intel Xeon 6975P-C)."]}